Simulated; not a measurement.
{"formula": "Sr3B6O11F2", "space_group": "P2_1", "property": "point defect", "of": {"defect": "N on O's site", "site": ["O", "2a", 0.0518, 0.4772, 0.4487]}, "method": {"name": "r²SCAN supercell at one k-point, searched from several starting structures in PBEsol, corrected for its size, and set against HSE06's band edges", "program": "VASP 6.6.1, with our DFT code for the band edges and the permittivity, and pydefect 0.10.1 for the correction", "known_error": "Twenty-four acceptors' levels were 0.26 eV from measured ones on average, and mostly too deep; formation energies were 0.5 eV off for Schottky and Frenkel pairs, nearly all in halides, and a like calculation of neutral oxygen vacancies was 0.8 eV off."}, "notes": ["Only the nearest neighbours are listed, so longer bonds may be left out.", "The remaining notes are on the crystal's structure and ground state.", "The gap in r²SCAN is typically 20 to 30% too narrow, by our tests."], "caution": "Some of these results are doubtful; see the notes after them.", "values": {"stable_charges": null, "transition_levels": null, "formation_energy_with_fermi_level_at_valence_band_top_eV": null, "formation_energy_with_fermi_level_in_mid_gap_eV": null}, "structure": {"cell": {"a": 6.386, "b": 8.251, "c": 9.391, "beta": 101.55}, "sites": [["Sr", "2a", 0.0192, 0, 0.2369], ["Sr", "2a", 0.4354, 0.6391, 0.4683], ["Sr", "2a", 0.4536, 0.1555, 0.9474], ["B", "2a", 0.0094, 0.3154, 0.4439], ["B", "2a", 0.0698, 0.6382, 0.1436], ["B", "2a", 0.1044, 0.8607, 0.9369], ["B", "2a", 0.1078, 0.0988, 0.6272], ["B", "2a", 0.27, 0.3782, 0.2101], ["B", "2a", 0.3289, 0.8543, 0.7334], ["O", "2a", 0.0135, 0.1935, 0.7277], ["O", "2a", 0.0518, 0.4772, 0.4487], ["O", "2a", 0.0779, 0.0367, 0.9571], ["O", "2a", 0.0881, 0.292, 0.1628], ["O", "2a", 0.136, 0.7843, 0.079], ["O", "2a", 0.1622, 0.2111, 0.5148], ["O", "2a", 0.1809, 0.7518, 0.6281], ["O", "2a", 0.2726, 0.5435, 0.2003], ["O", "2a", 0.2959, 0.8265, 0.8785], ["O", "2a", 0.3075, 0.0237, 0.692], ["O", "2a", 0.4518, 0.295, 0.2727], ["F", "2a", 0.3357, 0.4404, 0.9021], ["F", "2a", 0.3722, 0.9209, 0.3884]], "relaxed_in": "r²SCAN", "starting_structure": "a measured one from the Crystallography Open Database"}, "ground_state": {"method": "r²SCAN", "program": "our DFT code", "energy_above_hull_meV_per_atom": 0, "magnetic_order": "none"}, "notes_on_the_results": {"notes": ["Charges from +3 to −1 were calculated, in a supercell of 88 atoms whose images lie 10.2 Å apart. There, at one mean-value k-point, away from Γ, VASP relaxed 16 defect structures with PBEsol, and then, with r²SCAN, the best at each charge that the defect held. A relaxation stops, often at its first step in the second functional, once it is predicted to gain under 4 meV more in the first or 8 meV in the second, and that gain is counted. One that runs out of steps may have up to 50 meV left. The size correction (after Kumagai and Oba) uses a static permittivity of 7.3 to 8.6 by axis. Of three sites it is on the one that is lowest at a charge of −1, by 0.08 and 0.84 eV in PBEsol. Its other charges were started only there, and on another site its levels may differ. Of the eleven sites that O has, only three were calculated.", "The band edges are HSE06's, by our DFT code, 7.2 eV apart. Aligned by the mean electrostatic potential, HSE06's valence-band top lies 0.88 eV below r²SCAN's, and its conduction-band bottom 0.27 eV above r²SCAN's, whose gap is 6.10 eV with the supercell's settings. Unless it is said below, a deep level stays put while those edges move, so its depth changes by that edge's shift.", "The defect's levels aren't settled, since at a charge of +3 and +1 a run didn't finish or didn't settle.", "The study goes on without counting those runs of the defect, so none of the numbers below is settled. That leaves no calculated state at a charge of +3, though one there may be stable. It may lie far lower, so any formation energy below may be far too high, and any charge beyond those that were calculated is a guess. As the Fermi level rises through the gap, the defect's charge goes from +2 to 0, then −1. (+2/0) lies 1.19 eV above the valence-band top and 6.05 eV below the conduction-band bottom. It takes more than one electron at once (negative U), and there the charge +1 lies 0.12 eV higher. (0/−1) lies 2.32 eV above the valence-band top and 4.92 eV below the conduction-band bottom. A missing state could only deepen the acceptor level.", "At a charge of −1, it has 2 B at 1.37 to 1.48 Å, where O had 2 B at 1.36 to 1.50 Å. At a charge of 0, with one unpaired electron and 69% of the atoms' spin on one N, it has 2 B at 1.44 to 1.52 Å, where O had 2 B at 1.36 to 1.50 Å. At a charge of +2, with one unpaired electron and 89% of the atoms' spin on one O and one N, it has 1 O at 1.30 Å and 2 B at 1.47 to 1.50 Å, where O had 2 B at 1.36 to 1.50 Å, and lies 0.4 Å off the site, and one O atom has moved 2.3 Å towards the defect's site.", "Formation energy, not settled: 1.47 eV with the Fermi level in mid-gap (0.39 eV at the valence-band top and −2.15 eV at the conduction-band bottom), under the conditions of growth that favour the defect most, with chemical potentials, counted from the elements at 0 K, of −1.03 eV for N and −3.35 eV for O, in equilibrium with N₂ gas at 1000 K and 1 bar, solid SrF₂ from the Materials Project, solid SrB₂O₄ (structure by analogy) and solid BN from the Materials Project. Where the energy is below zero, the defect would form until it had moved the Fermi level.", "At a charge of 0 the defect can capture an electron from the conduction-band bottom, which frees 4.92 eV. Its luminescence isn't settled, since its levels aren't, so these numbers are only for information. The atoms then move, by 3.5 amu^½ Å in mass-weighted distance, and give 1.39 eV to phonons, so the emission peaks at 3.53 eV. Of that relaxation, 0.50 eV is the correction for the cell's size, mostly for the ions' polarisation beyond it. The motion and its forces are only those within the cell. By the forces that set off that motion, the phonons' mean energy is 114 meV, and so the Huang–Rhys factor is 12. That makes the band 0.94 eV wide at half its height in the cold, and 0.95 eV at 300 K. The two states' parabolas cross 2.2 eV up, which is the classical barrier to capture without light. Any error in HSE06's gap passes into these energies.", "At a charge of +3 and +1 at least one starting structure didn't settle, or rearranged the whole cell, and is left out."]}, "run_times": {"this_property": ["Our DFT code, r²SCAN single point (44 atoms, 24 k-points): 37 s on 4 vCPUs (Intel Xeon 6975P-C).", "Our DFT code, HSE06 single point (44 atoms, 12 k-points): 64 s on 16 vCPUs (AMD EPYC).", "Our DFT code, r²SCAN single point with band energies (44 atoms, 36 k-points, bands at 4 k-points): 10 s on 16 vCPUs (AMD EPYC).", "Our DFT code, r²SCAN DFPT Γ-point phonons, permittivity and Born charges with their ground state (44 atoms, 24 k-points, further k-points of its own for the field's response): 3.6 min on 16 vCPUs (AMD EPYC).", "pydefect, finite-size charge corrections, 16 runs: 2 to 3 s each on 4 vCPUs, summing to 37 s.", "Its runs, timed or not, include those on the perfect crystal, and any on an element, but not those behind its hull of competing phases."]}}